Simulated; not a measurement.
{"formula": "BiCuZrS4", "space_group": "Imma", "property": "orbital make-up of the electronic states", "method": {"name": "r²SCAN, with Löwdin's projections of the states", "program": "our DFT code", "known_error": "In our tests on 61 crystals, our DFT code and VASP agreed within 0.05 eV on a centre and 1 point on a share nine times in ten, but another choice of orbitals often changes a share by 10 to 60% of itself, and typically moves a centre by 0.1 eV, or by 0.3 for an early metal's d and 0.7 for a metal's p."}, "notes": ["Our DFT code projects the states on free atoms' orbitals, made orthogonal by Löwdin's method, and our own script averages over energy, so counts and shares are approximate.", "A shell's centre is the mean energy of the middle 80% of its filled states, over all its element's atoms, and its marks are the means around their 10% and 90% points. Its count includes its share of the bonds, so a formally empty shell has one too.", "Energies are from the valence-band top, and states are counted down to −12 eV, or −17 for Bi 6s, Bi 6p, Zr 4d and S 3p. A shell may have gaps between its marks, so its centre is a mean and needn't be a level. Weight in a distant band can pull a mark far out, and the centre too.", "The shares of the highest filled and the lowest empty state are means over any states that are degenerate with them. Those within 0.3 eV can differ, since a flatter band nearby can outweigh that state.", "The rest of the states lies in shells that aren't named, such as most elements' outer s, or in no orbital, as between the atoms. Most metals' empty p shells aren't projected on, so their neighbours' counts and shares take in part of that weight.", "These states are calculated without spin–orbit coupling, which would split Bi 6p.", "The remaining notes are on the crystal's structure and ground state.", "r²SCAN puts Cu's and Ag's filled d levels too high, so such a compound's gap is typically 0.6 to 1.1 eV too narrow, and can close."], "structure": {"cell": {"a": 7.525, "b": 7.606, "c": 10.916}, "sites": [["Bi", "4a", 0, 0, 0], ["Cu", "4e", 0, 0.25, 0.6227], ["Zr", "4c", 0.25, 0.25, 0.25], ["S", "8h", 0, 0.0115, 0.2551], ["S", "8i", 0.2327, 0.25, 0.4845]], "relaxed_in": "r²SCAN", "starting_structure": "a calculated one from the Alexandria database"}, "values": {"filled_shells": {"Bi 6s": {"electrons_per_atom": 2.0, "centre_eV": -10.18, "lower_mark_eV": -14.3, "upper_mark_eV": -2.0}, "Bi 6p": {"electrons_per_atom": 2.1, "centre_eV": null, "lower_mark_eV": null, "upper_mark_eV": -2.1}, "Cu 3d": {"electrons_per_atom": 9.7, "centre_eV": -1.51, "lower_mark_eV": -3.4, "upper_mark_eV": -0.6}, "Zr 4d": {"electrons_per_atom": 2.6, "centre_eV": null, "lower_mark_eV": null, "upper_mark_eV": -0.8}, "S 3p": {"electrons_per_atom": 4.7, "centre_eV": -3.2, "lower_mark_eV": -5.0, "upper_mark_eV": -1.0}}, "shares_within_0.3_eV_of_the_valence_band_top_percent": {"S 3p": 53, "Cu 3d": 28, "Bi 6s": 8, "Zr 4d": 8, "Bi 6p": 1, "the rest": 3}, "shares_within_0.3_eV_of_the_conduction_band_bottom_percent": {"Zr 4d": 71, "S 3p": 12, "Cu 3d": 4, "the rest": 13}, "shares_of_the_highest_filled_state_percent": {"S 3p": 64, "Cu 3d": 24, "Bi 6s": 11, "the rest": 2}, "shares_of_the_lowest_empty_state_percent": {"Zr 4d": 74, "S 3p": 6, "Cu 3d": 3, "the rest": 18}}, "ground_state": {"method": "r²SCAN", "program": "our DFT code", "energy_above_hull_meV_per_atom": 17, "magnetic_order": "none"}, "notes_on_the_results": {"notes": ["Part of Bi 6p lies far down, among the s bands, which pull its lower mark down to −13.1 eV, and can pull its centre too, which comes out at −5.23 eV, so neither is given as a value.", "Part of Zr 4d lies far down, among the s bands, which pull its lower mark down to −10.5 eV, and can pull its centre too, which comes out at −3.71 eV, so neither is given as a value."]}, "run_times": {"this_property": ["Our DFT code, r²SCAN single point with density of states (14 atoms, 6×6×6 k-mesh, 10×10×10 k-mesh for the density of states): 31 s on 16 vCPUs (AMD EPYC)."]}}